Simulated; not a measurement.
{"formula": "Ca3Pd2In3Ge", "space_group": "P-62m", "property": "plasma frequency and Fermi velocity", "method": {"name": "r²SCAN", "program": "The DFT code and BoltzTraP2 26.3.1", "known_error": "In our tests on 28 metals, its plasma frequencies missed the measured ones by 13% in the median and were mostly too high, most of all in the magnets Fe and FeSn, at 1.7 and 2.6 times the measured."}, "notes": ["BoltzTraP2 interpolated the bands from 1403 irreducible k-points. The sums over the Fermi surface are at 300 K, without spin–orbit coupling. The plasma frequency is Drude's, unscreened. All electrons are taken to have one mean free path λ, which isn't calculated. Correlations that make electrons heavier are left out."], "values": {"plasma_frequency_eV": 3.59, "rms_fermi_velocity_1e5_m_per_s": 6.04, "resistivity_times_mean_free_path_1e-16_ohm_m2": 24.8, "lowest_plasma_frequency_eV": 3.53, "highest_plasma_frequency_eV": 3.71, "resistivity_times_mean_free_path_along_best_axis_1e-16_ohm_m2": 23.7, "resistivity_times_mean_free_path_along_worst_axis_1e-16_ohm_m2": 25.4}, "structure": {"cell": {"a": 7.649, "c": 4.101}, "sites": [["Ca", "3f", 0.4036, 0, 0], ["Pd", "2d", "1/3", "2/3", 0.5], ["In", "3g", 0.7333, 0, 0.5], ["Ge", "1a", 0, 0, 0]], "relaxed_in": "r²SCAN", "starting_structure": "a calculated one from the Open Quantum Materials Database"}, "ground_state": {"method": "r²SCAN", "program": "dft", "energy_above_hull_meV_per_atom": 89, "magnetic_order": "none"}, "notes_on_the_results": {"notes": ["The plasma frequency is 3.53 eV in the ab plane and 3.71 along c, with a root mean square of 3.59. On their own k-mesh, these sums have 0.31 states per eV and atom at the Fermi level.", "The resistivity times λ is 25.4 × 10⁻¹⁶ Ω m² in the ab plane and 23.7 along c, with a harmonic mean of 24.8."]}, "run_times": {"this_property": ["r²SCAN single point with band energies (9 atoms, 250 k-points, bands at 42 k-points): 14 s on 4 vCPUs (AMD EPYC).", "r²SCAN single point with band energies, 8 runs (9 atoms, 250 k-points): from 9 s (bands at 228 k-points) to 35 s (bands at 320 k-points) on 16 vCPUs, summing to 3.3 min.", "BoltzTraP2, band interpolation and Boltzmann transport, 5 runs (9 atoms): from 5 s (5 bands, 42 irreducible k-points) to 20 s (5 bands, 1,403 irreducible k-points) on 4 vCPUs (Intel Xeon), summing to 43 s.", "Together these used 56 vCPU-minutes."]}}